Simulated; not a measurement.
{"formula": "Y8P3S4", "space_group": "C2/m", "property": "Bader charges", "method": {"name": "r²SCAN, with Bader's analysis of the density", "program": "our DFT code", "known_error": "In our tests on over 100 crystals, our DFT code's and VASP's mean charges of an element differed by 0.01 e in the median, and by about 0.3 e at most, in perchlorates, where our DFT code's match a calculation with all the electrons."}, "notes": ["Sites are numbered by element in the order of the structure's list, and are given only where an element's atoms differ by 0.05 e or more.", "A Bader charge is not an oxidation state: in a salt it's usually smaller, and in an alloy it also counts how the atoms share the space.", "Our own script averages the atoms' charges, and gives any maximum of the density on a bond between two like atoms of a non-metal or metalloid to those atoms.", "Electrons between the atoms, as in an electride, count as an atom's unless the density has a maximum there."], "structure": {"cell": {"a": 11.105, "b": 11.134, "c": 7.862, "beta": 134.83}, "sites": [["Y", "4g", 0, 0.247, 0], ["Y", "4h", 0, 0.2522, 0.5], ["Y", "4i", 0.2474, 0, 0.4963], ["Y", "4i", 0.2513, 0, 0.007], ["P", "2a", 0, 0, 0], ["P", "4f", 0.25, 0.25, 0.5], ["S", "2b", 0, 0.5, 0], ["S", "2d", 0, 0.5, 0.5], ["S", "4e", 0.25, 0.25, 0]], "relaxed_in": "r²SCAN", "starting_structure": "a calculated one from the Alexandria database"}, "values": {"mean_charges_e": {"Y": 1.62, "P": -2.1, "S": -1.67}, "charges_of_unlike_sites_e": {"Y1": 1.82, "Y2": 1.57, "Y3": 1.62, "Y4": 1.49}, "mean_basin_volumes_Å3": {"Y": 17.8, "P": 30.8, "S": 27.5}}, "ground_state": {"method": "r²SCAN", "program": "our DFT code", "energy_above_hull_meV_per_atom": 17, "magnetic_order": "none"}, "run_times": {"this_property": ["Our DFT code, r²SCAN single point with Bader charges (15 atoms, 300 k-points): 23 s on 16 vCPUs (AMD EPYC)."]}}